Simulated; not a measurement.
{"formula": "KTlCuCl3", "space_group": "Cmcm", "property": "band gap", "method": {"name": "HSE06, without phonons or spin–orbit coupling, but for the values that name the coupling", "program": "dft", "known_error": "In our tests on 80 compounds of Cu or Ag, HSE06 missed the measured gap by 0.35 eV on average, and was usually too narrow."}, "notes": ["The change that spin–orbit coupling makes to the gap is from HSE06 made self-consistent with it.", "In our tests on five halides of Tl or Pb, HSE06's gap with the coupling was 0.4 to 1.0 eV narrower than the measured one.", "Coordinates of k are in the reciprocal axes of the conventional cell.", "The remaining notes are on the crystal's structure and ground state.", "r²SCAN binds monovalent Cu in halides too weakly against divalent Cu and the metal, by 0.3 to 0.5 eV for each Cu atom in our tests against measurement. So it makes the real CuCl, CuBr and CuI unstable, and halides with less Cu too stable."], "caution": "The crystal's structure or ground state is in some doubt; see the notes after the results.", "values": {"band_gap_eV": 3.15, "gap_type": "indirect, but nearly direct", "valence_top_at": "Γ", "conduction_bottom_at": "zone-boundary point k = (0, 1, 0)", "least_direct_gap_eV": 3.17, "least_direct_gap_at": "zone-boundary point k = (0, 1, 0)", "band_gap_with_spin_orbit_eV": 3.01, "least_direct_gap_with_spin_orbit_eV": 3.03}, "structure": {"cell": {"a": 3.949, "b": 20.653, "c": 7.402}, "sites": [["K", "4c", 0, 0.1766, 0.25], ["Tl", "4c", 0, 0.9815, 0.25], ["Cu", "4c", 0, 0.3559, 0.25], ["Cl", "4c", 0, 0.7909, 0.25], ["Cl", "8f", 0, 0.4087, 0.5193]], "relaxed_in": "r²SCAN+rVV10", "starting_structure": "a calculated one, made by putting other elements into a structure from the Materials Project or the Crystallography Open Database and relaxing it with the learned potential PET-OMat"}, "ground_state": {"method": "r²SCAN+rVV10", "program": "dft", "energy_above_hull_meV_per_atom": 10, "band_gap_eV": 1.98, "band_gap_with_spin_orbit_eV": 1.86, "magnetic_order": "none"}, "notes_on_the_results": {"notes": ["The remaining notes are on the crystal's structure and ground state.", "The crystal's strongest bonds, judged by their lengths, formed layers before its relaxation, and now form a three-dimensional network."]}, "run_times": {"this_property": ["HSE06 single point with band energies (12 atoms, 36 k-points, bands at 4 k-points): 15 s on 16 vCPUs (AMD EPYC).", "HSE06 single point (12 atoms, 36 k-points): 26 s on 16 vCPUs (Intel Xeon).", "HSE06+SOC single point (12 atoms, 36 k-points): 92 s on 16 vCPUs (AMD EPYC).", "Together these used 35 vCPU-minutes."]}}